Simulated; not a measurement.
{"formula": "NiGa", "space_group": "C2/m", "property": "optical response and colour of a metal", "method": {"name": "r²SCAN", "program": "dft", "known_error": "In our tests on 21 metals, its reflectance near 633 nm missed the measured one by 4 percentage points in the median, but by 19 to 28 in copper, TiN and AuAl₂, and in an earlier test by 38 in VN."}, "notes": ["The spectrum is that of independent particles, without local fields or spin–orbit coupling. The free electrons' damping isn't calculated, but taken as 0.1 eV. The transitions between bands are smeared by 0.1 eV, and their lifetimes, which would smooth peaks and dips, are left out.", "A reflectance is a flat surface's at normal incidence, and the colour is that of its mirror reflection in daylight. They and ε are means over polarisations. The film is free-standing and has that mean ε, and the sunlight is AM1.5G. The sphere is far smaller than the wavelength, and a value for a range is a mean over photon energy.", "The lowest plasmon is taken as the first energy at which ε₁ rises through zero with an ε₂ under 2, or under 5 if that zero is sharp. The strongest peak of energy loss can lie far higher. Over 8 eV ε₁ often grazes zero, so the plasmon can be many eV wide, and another zero could have counted. Its energy hasn't been tested against measurement."], "values": {"unscreened_plasma_energy_of_free_electrons_eV": 4.91, "least_unscreened_plasma_energy_over_polarisations_eV": 3.39, "polarisation_of_plasmon_and_onset": "in the direction in which the crystal conducts best", "lowest_plasmon_eV": 15.8, "interband_onset_eV": null, "reflectance_percent": {"450 nm": 42, "550 nm": 47, "633 nm": 55, "650 nm": 56}, "permittivity_at_633_nm": {"ε1": -4.4, "ε2": 13}, "interband_ε2": {"0.5 eV": 68, "0.75 eV": 45, "1 eV": 29, "1.25 eV": 22, "1.5 eV": 19, "2 eV": 12, "3 eV": 10, "5 eV": 12}, "plasmonic_quality_−ε1/ε2_at_633_nm": 0.33, "colour_CIELAB": {"L*": 75, "a*": 5, "b*": 7, "C*": 8}, "sunlight_absorbed_by_an_opaque_piece_percent": 41, "daylight_through_a_10_nm_film_percent": 36, "width_of_hyperbolic_range_eV": 0.0, "absorption_of_a_small_sphere_in_water_um2_per_um3": {"400 to 700 nm": 20, "700 to 1350 nm": 5.9}, "mean_interband_ε2_from_800_to_2500_nm": 34}, "structure": {"cell": {"a": 11.572, "b": 3.955, "c": 6.655, "beta": 123.06}, "sites": [["Ni", "2a", 0, 0, 0], ["Ni", "4i", 0.1026, 0, 0.4464], ["Ni", "4i", 0.2558, 0, 0.2773], ["Ga", "2d", 0, 0.5, 0.5], ["Ga", "4i", 0.1553, 0, 0.8536], ["Ga", "4i", 0.3735, 0, 0.7534]], "relaxed_in": "r²SCAN", "starting_structure": "a calculated one from the Open Quantum Materials Database"}, "ground_state": {"method": "r²SCAN", "program": "dft", "energy_above_hull_meV_per_atom": 10, "magnetic_order": "none"}, "notes_on_the_results": {"notes": ["The free electrons' plasma energy is 4.91 eV (6.2 along b, 4.7 along a and 3.4 perpendicular to the ab plane). The plasmon is given for light polarised in the direction in which the crystal conducts best. That polarisation's ε₁ first rises through zero at 2.46 eV, but with an ε₂ of 9.7 that is too damped to count as a plasmon. The lowest zero that is sharp, or has little loss, is the plasmon at 15.80 eV.", "Up to 8 eV, the mean ε₂ of the transitions between bands has a local peak of 13 at 4.4 eV. For light polarised in the direction in which the crystal conducts best, the ε₂ of the transitions between bands is already over 1 at 0.3 eV, the lowest energy that is looked at, so no onset is given. A clear window, in which it stays under 1 just above the plasmon, is looked for only where the plasmon lies under 5 eV.", "At 633 nm, by axis, ε is −7.9 + 11i along b, −6.5 + 16i at 15° from c and 1.2 + 13i at 48° from a. Depending on the polarisation, the reflectance runs from 44 to 62%, a contrast of 18 points.", "The absorption of a small sphere of it in water has no strong, clear peak between 0.5 and 5 eV, but rises to 44 μm² per μm³ by 5 eV. The sphere's plasmon needs ε₁ near −3.5 and a small ε₂.", "From 1.86 eV to 2.54 eV, ε₁ is negative for one polarisation and positive for another, and that is the widest of several such stretches. But to count as hyperbolic it has to be larger in size than ε₂ in both, and no such range is 0.05 eV wide. Within that stretch it comes nearest at 2.23 eV, where ε is −3.3 + 9.0i along b and 4.3 + 12i at 59° from a.", "The remaining notes are on the crystal's structure and ground state.", "The crystal lies 10 meV per atom above another structure of this formula, one built by analogy with a form of NiIn, in space group P6/mmm."]}, "run_times": {"this_property": ["r²SCAN single point with independent-particle optics (10 atoms, 525 k-points, 146 bands, k·p interpolation between the k-points): 86 s on 16 vCPUs (Intel Xeon)."]}}